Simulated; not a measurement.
{"formula": "WMoTe2Se2", "space_group": "P-6m2", "property": "refractive index and optical absorption", "method": {"name": "r²SCAN+rVV10 by independent particles, moved to HSE06's gap, without excitons, local fields, phonons or spin–orbit coupling", "program": "dft", "known_error": "In our test on PbTe, whose gap spin–orbit coupling nearly closes, this method falsely made it a solar cell of 28% efficiency."}, "notes": ["Local fields would lower the index and the absorption most for light polarised perpendicular to its layers. In our tests on four layered semiconductors, that index less the one within the layers was 0.2 to 0.6 too high, so a large birefringence may be half the real one, and a small one many times too small or of the wrong sign. If p, d or f levels of W and Te form a band edge, spin–orbit coupling mixes them, which can brighten a weak or forbidden transition, though not one that parity forbids, and can shrink the spread between polarisations.", "The remaining notes are on the crystal's structure and ground state.", "The ground state's two gaps alone don't show whether spin–orbit coupling has inverted the bands.", "With spin–orbit coupling a gap in r²SCAN+rVV10 is usually too narrow, unless the bands are inverted, so it needn't be nearer the real one than the gap without."], "caution": "Some of these results are doubtful; see the notes after them.", "values": {"refractive_index_at_long_wavelengths": 3.81, "electronic_permittivity": 14.5, "refractive_index_at_589_nm": 4.49, "refractive_index_at_589_nm_by_polarisation": {"across c": 4.82, "along c": 3.8}, "birefringence_at_long_wavelengths": 0.778, "birefringence_at_589_nm": 1.016, "abbe_number": null, "onset_of_direct_absorption_at_1_per_μm_eV": 1.47, "onset_above_band_gap_eV": 0.84, "onset_of_direct_absorption_at_10_per_μm_eV": 1.56, "direct_absorption_at_589_nm_per_μm": 21, "efficiency_of_an_ideal_solar_cell_0.5_μm_thick_by_direct_absorption_percent": 10.6}, "structure": {"cell": {"a": 3.419, "c": 13.643}, "sites": [["W", "1a", 0, 0, 0], ["Mo", "1d", "1/3", "2/3", 0.5], ["Te", "2h", "1/3", "2/3", 0.1354], ["Se", "2g", 0, 0, 0.3811]], "relaxed_in": "r²SCAN+rVV10", "starting_structure": "a calculated one from the Alexandria database"}, "ground_state": {"method": "r²SCAN+rVV10", "program": "dft", "energy_above_hull_meV_per_atom": 71, "magnetic_order": "none"}, "notes_on_the_results": {"notes": ["Spin–orbit coupling takes much of HSE06's gap, so this spectrum, which lacks it, may be far from the real one.", "Every transition is moved up by 0.23 eV, which makes the least direct gap 0.62 eV, as in HSE06. That is also its band gap.", "The transition across r²SCAN+rVV10's least direct gap, at K, is weak: its Kane energy 2|p|²/m is 0.02 eV, as a mean over polarisations (0.03 across c and 0.00 along c). The first transition at that point whose mean Kane energy is 1 eV or more lies 0.88 eV higher.", "Direct absorption that is under 1 per μm, but can still matter in a thick piece, begins at the least direct gap of 0.62 eV.", "Some polarisation reaches 1 per μm at 1.46 eV, and at 1.77 eV all of them do, a spread of 0.30 eV. By axis, it is first reached at 1.46 eV across c and 1.77 eV along c.", "Up to 8 eV, the mean ε₂, smoothed by 0.1 eV, has peaks of 21 at 2.6 eV, 18 at 4.7 eV and 14 at 5.5 eV.", "Light of 589 nm lies above the direct gap, so the index there is the real part of a complex one, which we haven't tested and which can change fast with the wavelength. The mean index rises by 0.0979 from 656 to 486 nm, for an Abbe number of 35.6, which doesn't count, since the crystal absorbs at or near those wavelengths.", "Sunlight (AM1.5G) offers 61.4 mA/cm² above the band gap of 0.62 eV, of which a film 500 nm thick on a mirror, with no reflection at its front, absorbs 34.0. With only the radiative loss of a perfect absorber with that gap, a film's efficiency would be 10.6%.", "Spin–orbit coupling, which is left out, narrows the least direct gap by 0.32 eV, and may move the onsets by as much. A solar cell's efficiency could be far from this one.", "Spin–orbit coupling may invert these bands, which would make this spectrum's edge false.", "The onsets share the error of HSE06's gap. In our tests on 27 semiconductors to which it gave under 1 eV, HSE06 missed the measured gap by 0.2 eV on average.", "The remaining notes are on the crystal's structure and ground state.", "Another structure of this formula, one from the Materials Project in space group P-3m1, lies 37 meV per atom below the crystal.", "In r²SCAN+rVV10, a gap as narrow as this crystal's is often half the real one, or less."]}, "run_times": {"this_property": ["HSE06 single point with band energies (6 atoms, 128 k-points, bands at 3 k-points): 42 s on 16 vCPUs (Intel Xeon).", "HSE06 single point (6 atoms, 128 k-points): 25 s on 16 vCPUs (Intel Xeon).", "r²SCAN+rVV10 single point with independent-particle optics (6 atoms, 300 k-points, 83 bands, k·p interpolation between the k-points): 47 s on 4 vCPUs (Intel Xeon).", "r²SCAN+rVV10 single point with independent-particle optics (6 atoms, 300 k-points, 1 k-point for the optics, 19 empty bands): 30 s on 4 vCPUs (Intel Xeon).", "Together these used 23 vCPU-minutes."]}}